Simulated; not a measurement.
{"formula": "CsLu7Se11", "space_group": "Cmce", "property": "an insulator's quasiparticle gap, as photoemission measures it", "method": {"name": "G₀W₀, starting from the crystal as relaxed in r²SCAN+rVV10", "program": "dft", "settings": {"start": "r²SCAN"}, "as_run": ["G₀W₀ from r²SCAN, by the DFT code, on the structure that r²SCAN+rVV10 relaxed in the DFT code, with the screening's full dependence on frequency and without spin–orbit coupling or phonons. G₀W₀'s gap includes the effect of the self-energy's off-diagonal terms."], "by_quantity": ["band gap, least direct gap: G₀W₀ from r²SCAN"], "in_general": "One step of many-body perturbation theory corrects a starting functional's band edges for screened exchange and correlation. Excitons, phonons and spin–orbit coupling, which usually lower absorption edges, are left out. Started from r²SCAN it averaged 0.1 eV above 24 simple solids' measured gaps, and started from HSE06 0.3, scattering by 0.2. Those tests extrapolated the basis, where this calculation takes the DFT code's correction for it, and their errors needn't hold where compact d or f levels form a band edge. None of these tests had the self-energy's off-diagonal terms. The DFT code calculates the quasiparticle levels. Our own scripts extrapolate them in k-points, apply the DFT code's correction for the incomplete basis and the effect of its off-diagonal terms, interpolate the corrections onto the crystal's denser bands, and for heavy atoms may estimate spin–orbit coupling from its effect in r²SCAN."}, "caution": "Some of these results are doubtful; see the notes after them.", "structure": {"cell": {"a": 15.807, "b": 13.809, "c": 19.452}, "sites": [["Cs", "8f", 0, 0.0863, 0.094], ["Lu", "8c", 0.25, 0.25, 0], ["Lu", "8d", 0.375, 0, 0], ["Lu", "8f", 0, 0.0945, 0.675], ["Lu", "16g", 0.1266, 0.1741, 0.3284], ["Lu", "16g", 0.2458, 0.0817, 0.8404], ["Se", "8e", 0.25, 0.2597, 0.25], ["Se", "8f", 0, 0.0763, 0.4111], ["Se", "8f", 0, 0.2382, 0.2463], ["Se", "16g", 0.1243, 0.1639, 0.582], ["Se", "16g", 0.1261, 0.1702, 0.9174], ["Se", "16g", 0.1286, 0.0012, 0.7469], ["Se", "16g", 0.2471, 0.0858, 0.4171]], "relaxed_in": "r²SCAN+rVV10", "starting_structure": "a measured one from the Crystallography Open Database"}, "values": {"band_gap_by_G₀W₀_from_r²SCAN_in_eV": 2.78, "least_direct_gap_by_G₀W₀_from_r²SCAN_in_eV": 2.88, "excess_of_the_least_direct_gap_over_the_band_gap_by_G₀W₀_from_r²SCAN_in_eV": 0.1}, "notes_on_the_results": {"notes": ["G₀W₀ from r²SCAN, by the DFT code, on the structure that r²SCAN+rVV10 relaxed in the DFT code, with the screening's full dependence on frequency and without spin–orbit coupling or phonons. G₀W₀'s gap includes the effect of the self-energy's off-diagonal terms.", "Band gap by G₀W₀: 2.78 eV, indirect, from Γ to the zone-boundary point k = (1, 0, 0). The least direct gap is 2.88 eV, at the zone-boundary point k = (1, 0, 0). Here k is in the reciprocal axes of the conventional cell.", "In r²SCAN without rVV10, G₀W₀'s two edge states lie 1.79 eV apart. With bare exact exchange in place of r²SCAN's exchange and correlation they would lie 8.3 eV apart, so screening and the bands' mixing together take back 5.5 eV. The quasiparticles' weights Z are 0.78 at the top and 0.80 at the bottom.", "Convergence: 2 k-points, with the screening and the empty bands cut off at 100 eV, give an unconverged 2.63 eV between the two states that form the edges once the basis is corrected, but before the bands mix. Extrapolating the mesh, from 1 and 2 points, changes that by 0.00 eV. The DFT code's own correction for the incomplete basis, taken from two further runs on that finer mesh, one without it and one with it and with the program's own choice of bands and screening cutoff, changes it by +0.19 eV. The self-energy's off-diagonal terms, which let the bands mix, are from one more run on that mesh, and change the gap by −0.05 eV. The numerical error is about ±0.25 eV, mostly from the basis. That error's share from the basis isn't measured for this crystal, but is taken as 40% of the correction, and at least 0.25 eV. That of the mixing isn't estimated, and is left out.", "Where r²SCAN mixes Lu's filled 4f levels into the valence top, the off-diagonal terms can undo part of that and raise the top, though no second code has checked by how much. The weights Z, the gaps between the same states and any remark on the bands' order are for the states before they mix. The compact f levels of Lu converge very slowly with the basis in GW, so where they form a band edge, the gap rests on the DFT code's correction for that basis, and may be off by a few tenths of an eV. But its accuracy isn't established for Lu, where the error may be larger. Spin–orbit coupling narrows r²SCAN's gap by 0.13 eV, and with its effect on each edge G₀W₀ would give about 2.65 eV.", "The self-energy's off-diagonal terms, which G₀W₀ usually leaves out, are included here. They change its band gap by −0.05 eV, and that figure may be off by an amount that isn't measured for this crystal."], "on_the_method": {"caveats": ["Where r²SCAN mixes Lu's filled 4f levels into the valence top, the off-diagonal terms can undo part of that and raise the top, though no second code has checked by how much. The weights Z, the gaps between the same states and any remark on the bands' order are for the states before they mix. The compact f levels of Lu converge very slowly with the basis in GW, so where they form a band edge, the gap rests on the DFT code's correction for that basis, and may be off by a few tenths of an eV. But its accuracy isn't established for Lu, where the error may be larger.", "The self-energy's off-diagonal terms, which G₀W₀ usually leaves out, are included here. They change its band gap by −0.05 eV, and that figure may be off by an amount that isn't measured for this crystal.", "The numerical error is about ±0.25 eV, mostly from the basis. That error's share from the basis isn't measured for this crystal, but is taken as 40% of the correction, and at least 0.25 eV. That of the mixing isn't estimated, and is left out."], "uncertainty_of_the_calculation": {"band gap": "0.25 eV"}}}, "run_times": {"this_calculation": ["G₀W₀@r²SCAN quasiparticle energies with their ground state, 2 runs (76 atoms, 5,541 bands, 100 eV screening cutoff): 3.8 min (1 k-point) and 9.4 min (2 k-points) on 60 vCPUs (AMD EPYC).", "G₀W₀@r²SCAN quasiparticle energies without the basis correction, with their ground state (76 atoms, 2 k-points, 5,541 bands, 100 eV screening cutoff): 2.5 min on 60 vCPUs (Intel Xeon).", "G₀W₀@r²SCAN quasiparticle energies with the basis correction, with their ground state (76 atoms, 2 k-points, 3,435 bands, 101 eV screening cutoff): 13 min on 60 vCPUs (Intel Xeon).", "G₀W₀@r²SCAN quasiparticle energies with the basis correction and off-diagonal terms, with their ground state (76 atoms, 2 k-points, 3,435 bands, 101 eV screening cutoff): 10 min on 60 vCPUs (Intel Xeon).", "r²SCAN single point, 2 runs (76 atoms): 48 s (8 k-points) and 69 s (18 k-points) on 16 vCPUs.", "r²SCAN single point with band energies, 2 runs (76 atoms, 8 k-points): 2.0 min (bands at 12 k-points) and 2.0 min (bands at 8 k-points) on 16 vCPUs (Intel Xeon).", "r²SCAN+SOC single point with band energies (76 atoms, 8 k-points, with a search for the band edges over many further k-points): 15 min on 16 vCPUs (Intel Xeon).", "Together these used 45 vCPU-hours."]}}